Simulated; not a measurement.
{"formula": "C8H9N3O", "space_group": "P-1", "property": "band gap", "method": {"name": "HSE06, without phonons or spin–orbit coupling, but for the values that name the coupling", "program": "dft", "known_error": ""}, "notes": ["Coordinates of k are in the reciprocal axes of the conventional cell."], "structure": {"cell": {"a": 6.552, "b": 7.086, "c": 8.64, "alpha": 76.69, "beta": 75.59, "gamma": 81.94}, "sites": [["C", "2i", 0.2009, 0.0562, 0.3087], ["C", "2i", 0.1999, 0.6487, 0.3577], ["C", "2i", 0.2208, 0.9721, 0.1797], ["C", "2i", 0.2431, 0.0851, 0.0169], ["C", "2i", 0.2457, 0.6798, 0.0653], ["C", "2i", 0.2699, 0.9965, 0.8895], ["C", "2i", 0.2957, 0.1128, 0.7295], ["C", "2i", 0.3021, 0.6977, 0.7747], ["H", "2i", 0.1951, 0.4992, 0.3499], ["H", "2i", 0.1879, 0.9752, 0.4322], ["H", "2i", 0.0531, 0.6977, 0.4356], ["H", "2i", 0.155, 0.6392, 0.7781], ["H", "2i", 0.2036, 0.2123, 0.2854], ["H", "2i", 0.2408, 0.2417, 0.9982], ["H", "2i", 0.4269, 0.5797, 0.7833], ["H", "2i", 0.3333, 0.659, 0.4089], ["H", "2i", 0.3494, 0.8014, 0.6609], ["O", "2i", 0.2409, 0.5035, 0.0835], ["N", "2i", 0.2238, 0.77, 0.1946], ["N", "2i", 0.2749, 0.7959, 0.9105], ["N", "2i", 0.3162, 0.2165, 0.6028]], "relaxed_in": "r²SCAN+rVV10", "starting_structure": "a measured one from the Crystallography Open Database"}, "values": {"band_gap_eV": 2.99, "gap_type": "indirect", "valence_top_at": "Γ", "conduction_bottom_at": "zone-boundary point k = (0.5, 0.5, 0.5)", "least_direct_gap_eV": 3.05, "least_direct_gap_at": "zone-boundary point k = (0.5, 0.5, 0.5)", "band_gap_with_spin_orbit_eV": 2.99}, "ground_state": {"method": "r²SCAN+rVV10", "program": "dft", "energy_above_hull_meV_per_atom": 243, "band_gap_eV": 2.23, "magnetic_order": "none"}, "notes_on_the_results": {"notes": ["Spin–orbit coupling doesn't change the gap in r²SCAN on this structure, and so is taken not to change HSE06's.", "The remaining notes are on the crystal's structure and ground state.", "Its volume ends 6% smaller than in the measured structure from which it began. The calculation leaves out thermal and zero-point expansion."]}, "run_times": {"this_property": ["HSE06 single point with band energies (42 atoms, 32 k-points, bands at 4 k-points): 18 s on 32 vCPUs (AMD EPYC).", "r²SCAN single point, 2 runs (42 atoms): 6 s (32 k-points) and 14 s (120 k-points) on 16 vCPUs (AMD EPYC).", "r²SCAN single point with band energies, 3 runs (42 atoms, 32 k-points): from 8 s (bands at 30 k-points) to 17 s (bands at 131 k-points) on 16 vCPUs (AMD EPYC), summing to 35 s.", "r²SCAN+SOC single point with band energies (42 atoms, 32 k-points, with a search for the band edges over many further k-points): 18 s on 16 vCPUs (AMD EPYC).", "Together these used 29 vCPU-minutes.", "Of these, the runs added for a study of the band edges with spin–orbit coupling (methods run: r²SCAN, r²SCAN+SOC) used 19 vCPU-minutes.", "A calculation may also rest on runs that weren't added for it."]}}